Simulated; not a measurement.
{"formula": "Zr2RhAu", "space_group": "Amm2", "property": "plasma frequency and Fermi velocity", "method": {"name": "r²SCAN", "program": "The DFT code and BoltzTraP2 26.3.1", "known_error": "In our tests on 28 metals, its plasma frequencies missed the measured ones by 13% in the median and were mostly too high, most of all in the magnets Fe and FeSn, at 1.7 and 2.6 times the measured."}, "notes": ["BoltzTraP2 interpolated the bands from 1120 irreducible k-points. The sums over the Fermi surface are at 300 K, without spin–orbit coupling. The plasma frequency is Drude's, unscreened. All electrons are taken to have one mean free path λ, which isn't calculated. Correlations that make electrons heavier are left out."], "values": {"plasma_frequency_eV": 3.33, "rms_fermi_velocity_1e5_m_per_s": 3.48, "resistivity_times_mean_free_path_1e-16_ohm_m2": 16.9, "lowest_plasma_frequency_eV": 3.28, "highest_plasma_frequency_eV": 3.36, "resistivity_times_mean_free_path_along_best_axis_1e-16_ohm_m2": 15.7, "resistivity_times_mean_free_path_along_worst_axis_1e-16_ohm_m2": 18.8}, "structure": {"cell": {"a": 4.335, "b": 3.403, "c": 10.448}, "sites": [["Zr", "2a", 0, 0, 0], ["Zr", "2b", 0.5, 0, 0.2884], ["Rh", "2a", 0, 0, 0.7445], ["Au", "2b", 0.5, 0, 0.5613]], "relaxed_in": "r²SCAN", "starting_structure": "a calculated one from the Alexandria database"}, "ground_state": {"method": "r²SCAN", "program": "dft", "energy_above_hull_meV_per_atom": 6, "magnetic_order": "none"}, "notes_on_the_results": {"notes": ["The plasma frequency is 3.36 eV along b, 3.35 along c and 3.28 along a, with a root mean square of 3.33. On their own k-mesh, these sums have 0.68 states per eV and atom at the Fermi level.", "The resistivity times λ is 15.7 × 10⁻¹⁶ Ω m² along c, 16.5 along b and 18.8 along a, with a harmonic mean of 16.9."]}, "run_times": {"this_property": ["r²SCAN single point with band energies, 4 runs (4 atoms, 576 k-points): from 15 s (bands at 192 k-points) to 29 s (bands at 430 k-points) on 4 vCPUs (AMD EPYC), summing to 92 s.", "r²SCAN single point with band energies (4 atoms, 576 k-points, bands at 1,120 k-points): 14 s on 16 vCPUs (AMD EPYC).", "BoltzTraP2, band interpolation and Boltzmann transport, 3 runs (4 atoms, 4 bands): from 4 s (192 irreducible k-points) to 7 s (1,120 irreducible k-points) on 4 vCPUs, summing to 16 s.", "Together these used 11 vCPU-minutes."]}}